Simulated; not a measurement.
{"formula": "SrCu4Al2", "space_group": "I4/mcm", "property": "orbital make-up of the electronic states", "method": {"name": "r²SCAN, with Löwdin's projections of the states", "program": "our DFT code", "known_error": "In our tests on 61 crystals, our DFT code and VASP agreed within 0.05 eV on a centre and 1 point on a share nine times in ten, but another choice of orbitals often changes a share by 10 to 60% of itself, and typically moves a centre by 0.1 eV, or by 0.3 for an early metal's d and 0.7 for a metal's p."}, "notes": ["Our DFT code projects the states on free atoms' orbitals, made orthogonal by Löwdin's method, and our own script averages over energy, so counts and shares are approximate.", "A shell's centre is the mean energy of the middle 80% of its filled states, over all its element's atoms, and its marks are the means around their 10% and 90% points. Its count includes its share of the bonds, so a formally empty shell has one too.", "Energies are from the Fermi level, and states are counted down to −12 eV, or −17 for Al 3p. A shell may have gaps between its marks, so its centre is a mean and needn't be a level. Weight in a distant band can pull a mark far out, and the centre too.", "Densities of states are of both spins, and are converged to about 5%, except beside narrow peaks and in dips. Those at the Fermi level are averaged over about 0.1 eV, so beside a steep edge they take in its tail.", "The rest of the states lies in shells that aren't named, such as most elements' outer s, or in no orbital, as between the atoms. Most metals' empty p shells aren't projected on, so their neighbours' counts and shares take in part of that weight.", "The empty d shell of Sr is projected on for the shares, and not for the counts.", "The d shell of Sr is wide enough to take in part of the neighbours' states, so its weight at the Fermi level can be too high."], "structure": {"cell": {"a": 7.778, "c": 7.54}, "sites": [["Sr", "4a", 0, 0, 0.25], ["Cu", "16l", 0.1406, 0.6406, 0.1623], ["Al", "8h", 0.3466, 0.8466, 0]], "relaxed_in": "r²SCAN", "starting_structure": "a calculated one from the Alexandria database"}, "values": {"filled_shells": {"Cu 3d": {"electrons_per_atom": 9.8, "centre_eV": -3.33, "lower_mark_eV": -4.3, "upper_mark_eV": -2.4}, "Al 3p": {"electrons_per_atom": 2.8, "centre_eV": -2.8, "lower_mark_eV": -6.0, "upper_mark_eV": -0.4}}, "states_at_the_fermi_level_per_eV_per_atom": 0.42, "mean_states_per_eV_per_atom_in_ranges_from_the_fermi_level": {"−1.5 to 0 eV": 0.42, "−0.3 to 0 eV": 0.4, "0 to 0.3 eV": 0.39, "0 to 1.5 eV": 0.28}, "shares_at_the_fermi_level_percent": {"Al 3p": 43, "Sr 4d": 19, "Cu 3d": 16, "the rest": 22}, "states_at_the_fermi_level_per_eV_per_atom_of_its_element": {"Sr 4d": 0.55, "Cu 3d": 0.12, "Al 3p": 0.63}}, "ground_state": {"method": "r²SCAN", "program": "our DFT code", "energy_above_hull_meV_per_atom": 25, "magnetic_order": "none"}, "notes_on_the_results": {"notes": ["Within 1.5 eV of the Fermi level the density of states, per eV and atom and averaged over about 0.1 eV, is highest (0.46) at −0.45 eV. Within 1.5 eV of the Fermi level it is lowest (0.18) at the upper end of that range."]}, "run_times": {"this_property": ["Our DFT code, r²SCAN single point with density of states, 2 runs (14 atoms, 7×7×7 k-mesh, 12×12×12 k-mesh for the density of states): 29 to 31 s each on 16 vCPUs (AMD EPYC).", "Of these, the runs added for the analysis of the shells (methods run: r²SCAN) used 7.7 vCPU-minutes.", "Of these, the runs added for the analysis of the Fermi level (methods run: r²SCAN) used 8.3 vCPU-minutes.", "A calculation may also rest on runs that weren't added for it."]}}